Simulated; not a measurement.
{"material": "amorphous La₀.₆Si₀.₄O₁.₇ on GaN", "family": "amorphous insulators on GaN and silicon carbide", "design": {"channel": "GaN", "host": "La", "guest": "Si", "share": 0.4, "nitrogen": 0}, "what": "one cell of amorphous La₀.₆Si₀.₄O₁.₇", "formula": "La22O63Si15", "method": "Quenched from the melt with the learned potential PET-MAD, which also gave the vibrations, and relaxed with its cell in r²SCAN (our DFT code). The gap with vibrations is from one snapshot, so its difference from the gap at rest is noisy. A gap is at Γ. It passes over one filled level for every 20 anions, and up to as many empty ones that are spread over fewer than ten atoms. The optical permittivity is from r²SCAN in VASP.", "check_against_measurements": {"summary": "Barriers for holes were compared with 18 photoemission values from three groups, mostly of simple oxides on GaN. A change of insulator within one group's values was 0.63 eV off, against 1.03 eV for predicting no change, but among the metal oxides alone it was hardly better than predicting no change. Barriers for electrons failed the same check (1.6 eV off, no better than no change), and oxynitrides, the interface's own dipole and the other properties are unchecked.", "properties": {"barrier for holes": {"bar": "missed, with an error in a change of 0.63 eV, where 0.5 was allowed and predicting no change gives 1.03", "least_change_taken_as_resolved": "0.65 eV"}}, "failed": {"barrier for electrons": "an error in a change of 1.63 eV, against a bar of 0.50 and 1.60 for predicting no change"}}, "known_limit": "Against 12 measured cases on GaN and SiC, ten of this method's conduction edges were within about 0.8 eV, as often high as low. MgO's was about 3 eV too low, and that of an oxide of Al and Ti 1.5 eV too high. So a change in the barrier for electrons between insulators was no better than predicting none.", "caveats": ["By our own rule, a cell is partly crystallised if its cations' strongest Bragg peak is over half a perfect crystal's. Glassy ones have 0.15 to 0.4 of it, and some lie between.", "The hybrid's gaps of these glasses can miss those of real films by about 2 eV either way. Silica's is 9.9 eV against a measured 8.9 (Afanas'ev and Stesmans, 2000), and MgO's barriers on GaN are 2.3 eV for holes and 0.1 for electrons, against a measured 1.2 and 2.8 (Supardan and colleagues, 2019)."], "quench_ps": 13.8, "partly_crystallised": false, "density_g_cm3": 4.932, "optical_permittivity_zz": 3.444, "gap_ev": {"r2scan": 4.53, "hse06": 5.621, "dielectric_dependent_pbe0": 6.733, "dielectric_dependent_pbe0_with_vibrations": 6.335}, "cations": {"La": {"anions_around": 7.591, "median_bond_angstrom": 2.53}, "Si": {"anions_around": 4.0, "median_bond_angstrom": 1.634}}, "largest_force_left_ev_angstrom": 0.024, "structure_from_learned_potential": {"lattice_angstrom": [[11.444, 0.0, 0.0], [0.0, 11.444, 0.0], [0.0, 0.0, 11.444]], "sites_fractional": [["Si", 0.4141, 0.4967, 0.7898], ["Si", 0.904, 0.5858, 0.4208], ["O", 0.9173, 0.3077, 0.5114], ["La", 0.2542, 0.8834, 0.1993], ["La", 0.8467, 0.3288, 0.3142], ["O", 0.7411, 0.375, 0.7841], ["Si", 0.3728, 0.6538, 0.2773], ["La", 0.4841, 0.6816, 0.9879], ["O", 0.8977, 0.1038, 0.3104], ["O", 0.4117, 0.4918, 0.9298], ["Si", 0.3517, 0.0998, 0.4773], ["O", 0.706, 0.1797, 0.3934], ["O", 0.0271, 0.7745, 0.7185], ["La", 0.2254, 0.2217, 0.6845], ["O", 0.4613, 0.9667, 0.2139], ["O", 0.7893, 0.5131, 0.3801], ["O", 0.0201, 0.5184, 0.3795], ["Si", 0.0823, 0.3226, 0.1604], ["O", 0.3689, 0.825, 0.6187], ["O", 0.4723, 0.6375, 0.5461], ["La", 0.1317, 0.5607, 0.75], ["La", 0.4941, 0.847, 0.439], ["O", 0.007, 0.2425, 0.7212], ["O", 0.0941, 0.2273, 0.057], ["O", 0.7298, 0.4194, 0.0439], ["O", 0.5238, 0.3113, 0.0709], ["O", 0.2357, 0.6415, 0.5891], ["O", 0.8918, 0.8736, 0.1977], ["La", 0.7117, 0.7554, 0.2247], ["O", 0.3782, 0.0861, 0.6184], ["Si", 0.988, 0.3488, 0.6234], ["O", 0.509, 0.6983, 0.2894], ["La", 0.6712, 0.184, 0.9337], ["O", 0.8927, 0.5406, 0.9254], ["La", 0.3771, 0.9781, 0.8204], ["La", 0.6149, 0.1346, 0.5836], ["Si", 0.3674, 0.6832, 0.6248], ["Si", 0.6504, 0.8952, 0.74], ["O", 0.525, 0.0595, 0.0115], ["La", 0.8105, 0.8266, 0.5228], ["O", 0.316, 0.4114, 0.7392], ["O", 0.8758, 0.1472, 0.9111], ["Si", 0.4974, 0.9382, 0.0784], ["La", 0.9411, 0.047, 0.0938], ["La", 0.9269, 0.0464, 0.7418], ["La", 0.2976, 0.3281, 0.9861], ["O", 0.2061, 0.8816, 0.7966], ["O", 0.3792, 0.635, 0.7625], ["O", 0.1924, 0.4136, 0.1635], ["O", 0.8977, 0.7096, 0.3439], ["O", 0.8896, 0.6301, 0.5541], ["O", 0.3684, 0.5237, 0.3359], ["O", 0.6098, 0.9202, 0.6024], ["O", 0.3249, 0.6693, 0.1447], ["O", 0.6297, 0.3609, 0.5699], ["O", 0.1232, 0.3873, 0.5902], ["O", 0.8287, 0.0444, 0.53], ["Si", 0.7775, 0.555, 0.0115], ["La", 0.9494, 0.3381, 0.9088], ["O", 0.5671, 0.5497, 0.1283], ["O", 0.2801, 0.9894, 0.4227], ["Si", 0.6202, 0.3643, 0.7111], ["O", 0.4813, 0.1054, 0.4216], ["O", 0.1315, 0.4422, 0.9174], ["O", 0.6703, 0.7246, 0.436], ["O", 0.547, 0.4843, 0.7418], ["Si", 0.984, 0.812, 0.2853], ["O", 0.757, 0.8008, 0.7256], ["O", 0.544, 0.853, 0.8209], ["O", 0.7129, 0.9508, 0.3554], ["O", 0.2703, 0.2168, 0.4618], ["O", 0.6351, 0.3697, 0.2573], ["O", 0.0708, 0.2785, 0.2952], ["O", 0.0989, 0.0437, 0.6098], ["O", 0.5994, 0.8404, 0.0764], ["O", 0.3084, 0.7551, 0.3581], ["O", 0.1088, 0.7075, 0.9202], ["O", 0.9638, 0.3966, 0.1315], ["La", 0.5826, 0.5255, 0.4175], ["La", 0.0622, 0.5899, 0.082], ["O", 0.2929, 0.1681, 0.863], ["O", 0.11, 0.0157, 0.2096], ["O", 0.685, 0.6219, 0.9281], ["O", 0.952, 0.4572, 0.7106], ["La", 0.1673, 0.8536, 0.5696], ["O", 0.702, 0.0263, 0.7748], ["La", 0.0823, 0.0948, 0.3984], ["La", 0.7903, 0.5897, 0.7454], ["Si", 0.0831, 0.8248, 0.8426], ["La", 0.1984, 0.4271, 0.3973], ["O", 0.5569, 0.2445, 0.7542], ["O", 0.0022, 0.9261, 0.9012], ["O", 0.0874, 0.7504, 0.2128], ["O", 0.7414, 0.1512, 0.1245], ["La", 0.5722, 0.1576, 0.2286], ["O", 0.3809, 0.8813, 0.0157], ["O", 0.8306, 0.622, 0.1224], ["Si", 0.79, 0.0641, 0.3922], ["Si", 0.6058, 0.4157, 0.1244], ["O", 0.0225, 0.8797, 0.4055]]}, "structure_after_r2scan": {"lattice_angstrom": [[11.563, 0.018, -0.016], [0.018, 11.591, 0.027], [-0.016, 0.027, 11.268]], "sites_fractional": [["Si", 0.4157, 0.4959, 0.7919], ["Si", 0.9067, 0.5875, 0.4234], ["O", 0.917, 0.3053, 0.5139], ["La", 0.2549, 0.8827, 0.2018], ["La", 0.8431, 0.3281, 0.3176], ["O", 0.7391, 0.3707, 0.784], ["Si", 0.3738, 0.6564, 0.2813], ["La", 0.4819, 0.6757, 0.9972], ["O", 0.9019, 0.1029, 0.3077], ["O", 0.412, 0.4874, 0.9339], ["Si", 0.3545, 0.1002, 0.4748], ["O", 0.7115, 0.173, 0.3958], ["O", 0.0019, 0.839, 0.6985], ["La", 0.2297, 0.2222, 0.6812], ["O", 0.4647, 0.96, 0.2198], ["O", 0.794, 0.5143, 0.3825], ["O", 0.0241, 0.524, 0.3844], ["Si", 0.0784, 0.327, 0.1603], ["O", 0.3731, 0.8283, 0.6241], ["O", 0.474, 0.6425, 0.5485], ["La", 0.1359, 0.5513, 0.7444], ["La", 0.4978, 0.8463, 0.44], ["O", 0.0157, 0.2452, 0.7234], ["O", 0.0867, 0.2322, 0.056], ["O", 0.7245, 0.416, 0.0528], ["O", 0.5202, 0.3052, 0.0762], ["O", 0.2383, 0.6512, 0.5952], ["O", 0.8968, 0.8731, 0.1936], ["La", 0.7173, 0.7632, 0.2275], ["O", 0.3794, 0.0854, 0.6184], ["Si", 0.9911, 0.3486, 0.6234], ["O", 0.5093, 0.6988, 0.2901], ["La", 0.6732, 0.1752, 0.9313], ["O", 0.8807, 0.5331, 0.9276], ["La", 0.3688, 0.9725, 0.8197], ["La", 0.6163, 0.1309, 0.5823], ["Si", 0.3708, 0.6879, 0.6296], ["Si", 0.6492, 0.8938, 0.7418], ["O", 0.5284, 0.0559, 0.0179], ["La", 0.8155, 0.8247, 0.5318], ["O", 0.316, 0.4145, 0.7394], ["O", 0.8757, 0.1499, 0.9077], ["Si", 0.4974, 0.9342, 0.081], ["La", 0.9467, 0.0492, 0.0896], ["La", 0.936, 0.0501, 0.7345], ["La", 0.2963, 0.3273, 0.9878], ["O", 0.2015, 0.8657, 0.794], ["O", 0.3853, 0.6345, 0.7676], ["O", 0.1919, 0.4105, 0.165], ["O", 0.9018, 0.7125, 0.3473], ["O", 0.8922, 0.6304, 0.5599], ["O", 0.368, 0.5279, 0.3407], ["O", 0.614, 0.9212, 0.6006], ["O", 0.3264, 0.6721, 0.1465], ["O", 0.6297, 0.3619, 0.5657], ["O", 0.1241, 0.3875, 0.5871], ["O", 0.84, 0.0388, 0.53], ["Si", 0.7686, 0.5491, 0.0168], ["La", 0.947, 0.3373, 0.908], ["O", 0.559, 0.5397, 0.1387], ["O", 0.2841, 0.991, 0.4189], ["Si", 0.6198, 0.3604, 0.7086], ["O", 0.484, 0.105, 0.4208], ["O", 0.1289, 0.4491, 0.9199], ["O", 0.6749, 0.7247, 0.4358], ["O", 0.5458, 0.478, 0.7416], ["Si", 0.9876, 0.8102, 0.2823], ["O", 0.7435, 0.7887, 0.7294], ["O", 0.5394, 0.8641, 0.8226], ["O", 0.7214, 0.9489, 0.3542], ["O", 0.2753, 0.2171, 0.4561], ["O", 0.6327, 0.3625, 0.2657], ["O", 0.0649, 0.2816, 0.2963], ["O", 0.1128, 0.055, 0.6059], ["O", 0.5968, 0.8355, 0.077], ["O", 0.3104, 0.7572, 0.3621], ["O", 0.0677, 0.7035, 0.8869], ["O", 0.9628, 0.4034, 0.1312], ["La", 0.584, 0.5301, 0.4136], ["La", 0.0449, 0.5932, 0.071], ["O", 0.2921, 0.1678, 0.8652], ["O", 0.117, 0.0193, 0.2035], ["O", 0.6756, 0.614, 0.9321], ["O", 0.9523, 0.455, 0.7107], ["La", 0.1732, 0.8604, 0.5652], ["O", 0.7087, 0.0203, 0.7746], ["La", 0.0871, 0.0972, 0.3931], ["La", 0.7817, 0.5812, 0.7463], ["Si", 0.0682, 0.8339, 0.8303], ["La", 0.1992, 0.4284, 0.3913], ["O", 0.559, 0.2406, 0.7505], ["O", 0.0089, 0.9357, 0.9086], ["O", 0.087, 0.7484, 0.2047], ["O", 0.7436, 0.1489, 0.1234], ["La", 0.576, 0.1504, 0.2281], ["O", 0.3796, 0.8823, 0.0183], ["O", 0.8248, 0.6208, 0.1244], ["Si", 0.7975, 0.0606, 0.3916], ["Si", 0.6005, 0.4084, 0.1312], ["O", 0.033, 0.8802, 0.3991]]}, "run_times": ["r²SCAN and HSE06 on the channel's crystal in our DFT code (4 atoms): 11 s on 16 vCPUs (Intel Xeon).", "melt, quench and vibrations of the glass with PET-MAD, 6 runs (100 atoms): 1,531 to 2,599 s each on 4 vCPUs (AMD EPYC).", "r²SCAN relaxation of the glass in our DFT code, 6 runs (100 atoms): 172 to 604 s each on 16 vCPUs (AMD EPYC, Intel Xeon).", "levels of the glass in our DFT code, once with HSE06 and twice with dielectric-dependent PBE0, 6 runs (100 atoms): 292 to 605 s each on 16 vCPUs (AMD EPYC, Intel Xeon).", "melt and quench of the insulator on the channel with PET-MAD, 10 runs (285 atoms): 724 to 1,860 s each on 16 vCPUs (AMD EPYC, Intel Xeon).", "r²SCAN relaxation of the stack in our DFT code, 10 runs (375 atoms): 488 to 1,026 s each on 16 vCPUs (AMD EPYC, Intel Xeon)."]}